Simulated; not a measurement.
{"formula": "V3Cr2Al2", "space_group": "R-3m", "property": "magnetic ordering temperature, exchange couplings and magnons", "method": {"name": "r²SCAN linear response, with a classical Monte Carlo", "program": "The DFT code and UppASD 6.0.2"}, "notes": ["The spins are turned slightly, with all the electrons free to relax, and the energy is mapped on E = −Σ J e·e over pairs of unit vectors, so a positive J favours parallel spins.", "The Curie–Weiss temperature is much rougher than an ordering temperature, and can have the wrong sign where couplings compete.", "A coupling's neighbours are the number of such pairs that an atom of its first site has, on average.", "An element's sites are numbered as they come in the structure.", "The remaining notes are on the crystal's structure and ground state.", "r²SCAN puts the magnetic metals Cr, Fe and Co too low in energy beside many of their compounds, so one that has been made can seem unstable, most of all where that element is among its competing phases.", "r²SCAN can give a metal moments that are too large, or that the real one lacks, and can choose the wrong order."], "values": {"curie_temperature_K": 1250, "mean_field_temperature_K": 2010, "curie_weiss_temperature_K": -1900, "model_keeps_the_order": true, "magnon_bandwidth_meV": 808, "spin_wave_stiffness_meV_Å2": 4640, "exchange_stiffness_pJ_per_m": 24, "mean_spins_with_what_they_induce_μB": {"V1": 1.46, "V2": 1.03, "Cr": 2.38}, "chief_couplings": [{"pair": "V2–Cr", "distance_Å": 2.45, "neighbours": 1, "spins": "opposed", "J_meV": -105.0}, {"pair": "V2–Cr", "distance_Å": 3.07, "neighbours": 3, "spins": "opposed", "J_meV": -27.1}, {"pair": "V2–V2", "distance_Å": 2.54, "neighbours": 3, "spins": "parallel", "J_meV": -13.6}, {"pair": "V1–Cr", "distance_Å": 2.63, "neighbours": 6, "spins": "opposed", "J_meV": -123.0}, {"pair": "V1–V2", "distance_Å": 2.74, "neighbours": 2, "spins": "parallel", "J_meV": -34.6}, {"pair": "Cr–Cr", "distance_Å": 3.06, "neighbours": 3, "spins": "parallel", "J_meV": -31.7}, {"pair": "Cr–Cr", "distance_Å": 5.25, "neighbours": 3, "spins": "parallel", "J_meV": 19.8}]}, "structure": {"cell": {"a": 4.264, "c": 18.303}, "sites": [["V", "3a", 0, 0, 0], ["V", "6c", 0, 0, 0.1496], ["Cr", "6c", 0, 0, 0.2836], ["Al", "6c", 0, 0, 0.4255]], "relaxed_in": "r²SCAN", "starting_structure": "a calculated one from the Alexandria database"}, "ground_state": {"method": "r²SCAN", "program": "dft", "energy_above_hull_meV_per_atom": 53, "magnetic_order": "ferrimagnetic"}, "notes_on_the_results": {"notes": ["In this calculation it is a metal.", "All of one atom's couplings add up to: V1 +612, V2 +130, Cr +542 meV. In such a sum each counts as positive where it favours this order. The model fades them out between 12 and 24 Å, and each sum is of the faded ones, though the chief couplings are given whole. In the model, parallel spins lie 447 meV per spin above this order, with the structure held.", "In the model this order is stable against every small turn, so no spiral, canting or other order lies lower.", "Pairs with the small moments of V2 carry 42% of the couplings. Such moments change their size as they turn, which the model leaves out, so the temperatures are rough. Couplings that oppose this order cancel 32% of those that favour it. The Monte Carlo's figure is sensitive to errors in that share. In a ferrimagnet the Curie–Weiss temperature describes only the susceptibility far above the transition, and says little about the transition itself.", "The magnons are from linear spin-wave theory without anisotropy. Their stiffness is the geometric mean of three principal values that run from 3200 to 5600 meV Å². The higher magnons would be broadened by the electrons' spin flips.", "The response is on a k-mesh of 1,323 points, with a smearing of 0.1 eV.", "A metal's distant couplings converge slowly. In our test on 142 metals of up to 16 atoms, by the force theorem, a k-mesh 1.5 times as fine, with the couplings faded out by 36 Å, changed the mean-field temperature by a median 1%. It changed those stiffnesses and magnon speeds that we would give as values by a median 3%, and one in ten by over 14%, and it reversed the order's stability against small turns in 9 of the metals."]}, "run_times": {"this_property": ["r²SCAN single point (7 atoms, 196 k-points, spin-polarised, light settings): 10 s on 4 vCPUs (Intel Xeon).", "r²SCAN single point with exchange couplings (7 atoms, 1,323 k-points, spin-polarised): 6.3 min on 8 vCPUs (Intel Xeon).", "UppASD, classical Heisenberg Monte Carlo temperature scan with the model's ground state and spin waves (5 spins and 7,622 couplings per cell, supercells of some thousands of spins): 12 min on 4 vCPUs (AMD EPYC).", "Together these used 99 vCPU-minutes."]}}